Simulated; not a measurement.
{"formula": "AgBiCr2O8", "space_group": "I-4", "property": "Bader charges", "method": {"name": "r²SCAN, with Bader's analysis of the density", "program": "our DFT code", "known_error": "In our tests on over 100 crystals, our DFT code's and VASP's mean charges of an element differed by 0.01 e in the median, and by about 0.3 e at most, in perchlorates, where our DFT code's match a calculation with all the electrons."}, "notes": ["A Bader charge is not an oxidation state: in a salt it's usually smaller, and in an alloy it also counts how the atoms share the space.", "Our own script averages the atoms' charges, and gives any maximum of the density on a bond between two like atoms of a non-metal or metalloid to those atoms.", "The values leave out spin–orbit coupling.", "The remaining notes are on the crystal's structure and ground state.", "The gap in r²SCAN is typically 20 to 30% too narrow, by our tests.", "With spin–orbit coupling a gap in r²SCAN is usually too narrow, so it needn't be nearer the real one than the gap without."], "values": {"mean_charges_e": {"Ag": 0.89, "Bi": 2.17, "Cr": 2.2, "O": -0.93}, "mean_basin_volumes_Å3": {"Ag": 16.2, "Bi": 16.3, "Cr": 6.8, "O": 12.9}}, "structure": {"cell": {"a": 5.068, "c": 11.632}, "sites": [["Ag", "2a", 0, 0, 0], ["Bi", "2c", 0, 0.5, 0.25], ["Cr", "2b", 0, 0, 0.5], ["Cr", "2d", 0, 0.5, 0.75], ["O", "8g", 0.1232, 0.2399, 0.4202], ["O", "8g", 0.1296, 0.7436, 0.8258]], "relaxed_in": "r²SCAN", "starting_structure": "a measured one from the Crystallography Open Database"}, "ground_state": {"method": "r²SCAN", "program": "our DFT code", "energy_above_hull_meV_per_atom": 0, "magnetic_order": "none"}, "run_times": {"this_property": ["Our DFT code, r²SCAN single point with Bader charges (12 atoms, 256 k-points): 11 s on 4 vCPUs (AMD EPYC)."]}}